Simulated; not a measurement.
{"formula": "Mg2Mn(PO4)2", "space_group": "P2_1/c", "property": "surface energy and band edges", "of": {"face": "(1 3 -1)", "termination": "O, with O at 0.33 Å, O at 0.56 Å and O at 0.88 Å beneath it as cut"}, "method": {"name": "r²SCAN+U (U = 1.7 eV on Mn) on a slab, with HSE06 for the band edges that are marked so", "program": "dft", "known_error": "Magnets with a gap are untested, and on ten faces of other crystals ionisation energies were on average 0.8 eV too low in r²SCAN and 0.4 eV off in HSE06, and up to 1.7 and 1.1 too low. No slab in those tests had a U."}, "notes": ["The slab was started in the crystal's magnetic order, and no other was tried at the face.", "The band edges are the crystal's own, and leave out the face's states in the gap.", "The moments are sizes, for each element's outermost atoms, however deep those lie. Each is within a sphere whose radius is about 0.4 of its atom's shortest bond, so a change in that bond at the face changes the value by that alone.", "The cut isn't flat, but goes round some atoms.", "The cut breaks 7.5 Mg–O (1.96 to 2.16 Å) and 6.0 Mn–O (2.13 to 2.28 Å) bonds per nm², for the two new faces together.", "With a U, the d or f electrons at a face may have several states, and no other was sought.", "The slab is bare and stoichiometric. A learned potential (PET-OMat) chose its cut and starting positions, from which r²SCAN+U relaxed it, with its middle held. A reconstruction may have been missed.", "The remaining notes are on the crystal's structure and ground state.", "In our tests on oxides of divalent Mn or Ni, the gap in r²SCAN with a U was mostly too narrow, by up to 1.8 eV.", "r²SCAN+U can choose the wrong magnetic order, or give one to a crystal that really has none."], "caution": "Some of these results are doubtful; see the notes after them.", "structure": {"cell": {"a": 5.095, "b": 8.413, "c": 8.977, "beta": 121.08}, "sites": [["Mg", "4e", 0.0126, 0.1406, 0.6071], ["Mn", "2a", 0, 0, 0], ["P", "4e", 0.3298, 0.6986, 0.2973], ["O", "4e", 0.1704, 0.6372, 0.7379], ["O", "4e", 0.1783, 0.5791, 0.1449], ["O", "4e", 0.2714, 0.6524, 0.4435], ["O", "4e", 0.3277, 0.2067, 0.1371]], "relaxed_in": "r²SCAN+U (U = 1.7 eV on Mn)", "starting_structure": "a calculated one from the Materials Project", "slab": {"atoms": 208, "thickness_A": 19.6, "surface_cell": {"a": 7.7, "b": 17.45, "gamma": 93.0}}}, "values": {"surface_energy_J_per_m2": 0.93, "ionisation_energy_eV": 6.45, "electron_affinity_eV": 2.34, "ionisation_energy_hse06_eV": 7.19, "electron_affinity_hse06_eV": 2.02, "gap_at_face_eV": 2.87, "filled_surface_states_above_valence_top_eV": 0.9, "empty_surface_states_below_conduction_bottom_eV": 0.33, "tensile_surface_stress_averaged_over_directions_N_per_m": 0.5, "outer_atoms_move_out_from_slab_middle_A": {"O": -0.28}, "moment_within_spheres_of_topmost_atoms_μB": {"Mn": 4.02}, "their_moment_within_spheres_in_the_crystal_μB": {"Mn": 4.26}}, "ground_state": {"method": "r²SCAN+U", "program": "dft", "energy_above_hull_meV_per_atom": 4, "magnetic_order": "antiferromagnetic"}, "notes_on_the_results": {"notes": ["The surface stress isn't converged with thickness: a thinner slab gives 0.2 N/m.", "The remaining notes are on the crystal's structure and ground state.", "In rougher runs, whose k-points may differ, another magnetic order has nearly the lowest one's energy, and a gap in r²SCAN+U that is about 0.3 eV narrower."]}, "run_times": {"this_property": ["The learned potential PET-OMat, first guess at the structure, which DFT may not use (26 atoms): 13 s on 4 vCPUs (Intel Xeon).", "The learned potential PET-OMat, screening and relaxations of candidate slabs, 6 runs: from 7 s (at most 96 atoms) to 8.4 min (at most 96 atoms, 11 faces) on 16 vCPUs (AMD EPYC), summing to 25 min.", "r²SCAN+U relaxation in a fixed cell, 5 runs (spin-polarised, cell with vacuum): from 59 s (52 atoms, 8 k-points, 5 steps) to 6.4 min (208 atoms, 3 k-points, 9 steps) on 16 vCPUs (AMD EPYC), summing to 15 min.", "r²SCAN+U single point, 10 runs (spin-polarised): from 15 s (26 atoms, 40 k-points) to 4.8 min (208 atoms, 6 k-points, cell with vacuum) on 16 vCPUs (AMD EPYC), summing to 13 min.", "r²SCAN+U single point with band energies, 4 runs (spin-polarised): from 11 s (26 atoms, 20 k-points, bands at 1 k-point) to 9.7 min (208 atoms, 6 k-points, bands at 17 k-points, cell with vacuum) on 16 vCPUs (AMD EPYC), summing to 12 min.", "HSE06 single point with band energies (26 atoms, 20 k-points, bands at 1 k-point, spin-polarised): 47 s on 16 vCPUs (AMD EPYC).", "HSE06 single point (52 atoms, 6 k-points, spin-polarised, cell with vacuum): 45 min on 16 vCPUs (AMD EPYC).", "HSE06 single point (130 atoms, 2 k-points, spin-polarised, cell with vacuum): 77 min on 32 vCPUs (Intel Xeon).", "Together these used 71 vCPU-hours.", "These runs were for 3 cuts of its faces together."]}}